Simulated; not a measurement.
{"formula": "ZrTiFe4", "space_group": "P-3m1", "property": "magnetic ground state among collinear orders", "method": {"name": "r²SCAN", "program": "dft", "known_error": "On metals of V to Ni other than oxides and halides in our tests, it told rightly whether a magnet has a net moment or is an antiferromagnet in 82 of 96, made strong magnets' net moments 14% too large on average, and gave moments to 13 of 22 that have no magnetic order. Its competing phases and elements may have used any of our builds. Put on one zero, their energies agreed within 0.13 meV per atom in nine of ten, but about one magnetic run in fifty ended in another state."}, "notes": ["The moments are spins alone, and a site's is that within a sphere whose radius is about 0.4 of its atom's shortest bond.", "A label such as Fe1 counts that element's sites, in the structure's order.", "Moments that are too large can reverse the polarisation's sign, as they do in iron.", "r²SCAN puts the magnetic metals Cr, Fe and Co too low in energy beside many of their compounds, so one that has been made can seem unstable, most of all where that element is among its competing phases.", "In our tests r²SCAN made most magnetic metals' net moments too large, a few by over half. A weak moment can be several times too large, and even a large one may not be real."], "caution": "Some of these results are doubtful; see the notes after them.", "values": {"magnetic_order": "ferrimagnetic", "kind_of_order_is_decided_in_this_method": true, "net_moment_μB_per_formula_unit": 7.07, "magnetisation_T": 0.97, "site_moments_μB": {"Zr": -0.65, "Ti": -1.1, "Fe1": 2.58, "Fe2": 2.59, "Fe3": 2.53}, "spin_polarisation_at_fermi_level_percent": -2, "list_of_orders": [{"order": "the ground state's order (spins opposed in none of the Fe2–Fe3 pairs at 2.43 Å, none of the Fe3–Fe3 pairs at 2.45 Å, none of the Fe1–Fe3 pairs at 2.51 Å, all of the Fe3–Ti pairs at 2.77 Å and all of the Fe2–Ti pairs at 2.89 Å)", "energy_meV_per_magnetic_atom": 0}, {"order": "spins opposed in half of the Fe2–Fe3 pairs at 2.43 Å, none of the Fe3–Fe3 pairs at 2.45 Å, half of the Fe1–Fe3 pairs at 2.51 Å, none of the Fe3–Ti pairs at 2.77 Å and all of the Fe2–Ti pairs at 2.89 Å (0.7 μB on only half of the Ti)", "energy_meV_per_magnetic_atom": 141}, {"order": "spins opposed in none of the Fe2–Fe3 pairs at 2.43 Å, 2/3 of the Fe3–Fe3 pairs at 2.45 Å, none of the Fe1–Fe3 pairs at 2.51 Å, 2/3 of the Fe3–Ti pairs at 2.77 Å and 2/3 of the Fe2–Ti pairs at 2.89 Å (0.5 μB on Ti)", "energy_meV_per_magnetic_atom": 154}, {"order": "spins opposed in all of the Fe2–Fe3 pairs at 2.43 Å, none of the Fe3–Fe3 pairs at 2.45 Å, none of the Fe1–Fe3 pairs at 2.51 Å, all of the Fe3–Ti pairs at 2.77 Å and none of the Fe2–Ti pairs at 2.89 Å", "energy_meV_per_magnetic_atom": 154}]}, "structure": {"cell": {"a": 4.944, "c": 8.023}, "sites": [["Zr", "2d", "1/3", "2/3", 0.0679], ["Ti", "2d", "1/3", "2/3", 0.4464], ["Fe", "1a", 0, 0, 0], ["Fe", "1b", 0, 0, 0.5], ["Fe", "6i", 0.1681, 0.8319, 0.7439]], "relaxed_in": "r²SCAN", "starting_structure": "a calculated one from the Materials Project"}, "ground_state": {"method": "r²SCAN", "program": "dft", "energy_above_hull_meV_per_atom": 12}, "notes_on_the_results": {"notes": ["By their coarse meshes of k-points, the list's energies can be several meV off.", "The polarisation is averaged over about 0.1 eV, and is negative since it favours the minority spin.", "Another structure of this formula, one built by analogy with a form of HfZrFe₄, in space group F-43m, lies 12 meV per atom below the crystal.", "This is the lowest state found from 82 collinear starts. The list's distances and energies, per Fe, are from rougher runs with fewer k-points, on the structure relaxed from parallel spins. Some spins of a parallel start turned over by themselves, so there is no relaxed parallel state to compare with. The list leaves out further states, from +159 up."]}}